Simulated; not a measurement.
{"formula": "K2LaBr5", "space_group": "Pnma", "property": "Bader charges", "method": {"name": "r²SCAN+rVV10, with Bader's analysis of the density", "program": "our DFT code", "known_error": "In our tests on over 100 crystals, our DFT code's and VASP's mean charges of an element differed by 0.01 e in the median, and by about 0.3 e at most, in perchlorates, where our DFT code's match a calculation with all the electrons."}, "notes": ["A Bader charge is not an oxidation state: in a salt it's usually smaller, and in an alloy it also counts how the atoms share the space.", "Our own script averages the atoms' charges, and gives any maximum of the density on a bond between two like atoms of a non-metal or metalloid to those atoms.", "The remaining notes are on the crystal's structure and ground state.", "The gap of a halide in r²SCAN+rVV10 is typically 25 to 35% too narrow, by our tests."], "structure": {"cell": {"a": 13.189, "b": 9.238, "c": 8.367}, "sites": [["K", "8d", 0.1721, 0.0058, 0.0548], ["La", "4c", 0.0078, 0.25, 0.5814], ["Br", "4c", 0.0045, 0.25, 0.9403], ["Br", "4c", 0.186, 0.25, 0.3655], ["Br", "4c", 0.2871, 0.25, 0.8312], ["Br", "8d", 0.0804, 0.5465, 0.672]], "relaxed_in": "r²SCAN+rVV10", "starting_structure": "a calculated one from the Materials Project"}, "values": {"mean_charges_e": {"K": 0.85, "La": 2.02, "Br": -0.74}, "mean_basin_volumes_Å3": {"K": 21.2, "La": 21.4, "Br": 38.2}}, "ground_state": {"method": "r²SCAN+rVV10", "program": "our DFT code", "energy_above_hull_meV_per_atom": 0, "magnetic_order": "none"}, "run_times": {"this_property": ["Our DFT code, r²SCAN+rVV10 single point with Bader charges (32 atoms, 36 k-points): 42 s on 16 vCPUs (Intel Xeon)."]}}